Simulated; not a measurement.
{"guest": "N", "face": "W(110)", "about": "N in place of W, from the face inwards. That bears on whether it gathers at the face of a growing film of W, or is buried in it.", "method": "Plane-wave PAW DFT in VASP 6.6.1, with its usual datasets at 450 eV. rev-vdW-DF2 made the structures, from the proposals of the learned potential PET-MAD. RPBE, BEEF-vdW and r²SCAN+rVV10 are single points on those, with all lengths scaled to each one's own lattice. The face is an ideal one, in a small cell with no other defect, and energies are electronic unless they say otherwise. The slab is W48, 11.1 Å thick with its lowest 16 atoms held, in a cell of 0.57 nm² by 24.7 Å. Its k-mesh is 3×3 for structures and 5×5 for energies, which are extrapolated from a Gaussian smearing of 0.2 eV, and have a dipole correction. The slab's runs have no spin, and each state was tested for a magnet from one start in rev-vdW-DF2. Against rev-vdW-DF2's, lengths are +0.8% in RPBE, +0.5% in BEEF-vdW, -0.1% in r²SCAN+rVV10. The guest is counted from NH3 less 3/2 H2, in the gas, and the atom that it replaces from solid W.", "search": "One W atom was replaced in each of 3 of its planes. At each site, PET-MAD relaxed 32 starts up to 1.5 Å off the site, and DFT the lowest one or two that stayed within 2.4 Å of it and left the other atoms on theirs. Any structure in which whole planes of the film had slid was set aside, even if lower, since these values are for the unfaulted film. The guest may be lower between the atoms, on top of the face, or where a neighbour has filled the site, none of which is sought here, and nor is any barrier.", "known_errors": ["Our check against measurements, mostly quoted ones, had only lone atoms in pure metals, with no halogen and only two on a lattice site. It added the interstitials' zero-point energies. For the deepest H's energy against the enthalpy of solution in the bulk, in 14 cases (H), rev-vdW-DF2 was off by a mean 0.11 eV (24% of their mean size), and by 21% in the changes between them, which met our mark. The first figure is 42% in RPBE, 52% in BEEF-vdW and 23% in r²SCAN+rVV10. For the face's state against the deepest, beside the enthalpy of segregation, in 15 cases (C, S, Si and H), rev-vdW-DF2 was off by a mean 0.29 eV (23% of their mean size), and by 56% in the changes between them, which missed our mark. The first figure is 25% in RPBE, 25% in BEEF-vdW and 30% in r²SCAN+rVV10. Those on a lattice site were off by 0.70 eV (50%) and 0.75 eV (79%), against measurements that we had marked beforehand as weak.", "In random samples, the differences between a case's states and tops moved by a mean 0.01 eV (1% of their mean size) and at most 0.10 eV, in 174 cases, with two more k-points each way in rev-vdW-DF2. Lone atoms' formation energies then moved by a mean 0.01 eV (1% of their mean size) and at most 0.14 eV, in 171 cases. The Bader charges' grid wasn't tested.", "Our DFT code, a second code with its own datasets, differed on the energies between states and tops by a mean 0.02 eV (1% of their mean size) and at most 0.14 eV, in 122 cases, and in r²SCAN+rVV10 by a mean 0.02 eV (1% of their mean size) and at most 0.15 eV, in 122 cases. It didn't repeat the formation energies.", "On lattice sites, a larger slab moved those differences in rev-vdW-DF2 by a mean 0.11 eV (13% of their mean size) and at most 0.53 eV, in 18 cases, and the formation energies by a mean 0.09 eV (5% of their mean size) and at most 0.59 eV, in 20 cases.", "Between the atoms, a larger slab moved those differences in rev-vdW-DF2 by a mean 0.08 eV (4% of their mean size) and at most 0.37 eV, in 9 cases, and the formation energies by a mean 0.05 eV (4% of their mean size) and at most 0.20 eV, in 9 cases.", "With three times the starts, on the same potential, 1 of 119 states and 1 of 15 tops were new or over 0.05 eV lower."], "sites": [{"site_under_the_outermost_atoms_Å": 0.0, "the_guest_lies": "beside or over the vacancy, rather than in it", "formation_energy_eV": {"rev-vdW-DF2": 0.67, "RPBE": 1.08, "BEEF-vdW": 0.82, "r²SCAN+rVV10": 0.9, "range": "0.41 eV, 47% of their mean size", "signs": "agree"}, "energy_over_that_at_4.4_Å_eV": {"rev-vdW-DF2": -2.15, "RPBE": -2.23, "BEEF-vdW": -2.4, "r²SCAN+rVV10": -2.4, "range": "0.25 eV, 11% of their mean size", "signs": "agree"}, "in_rev-vdW-DF2": {"move_off_the_site_Å": 1.42, "height_over_the_clean_face's_outermost_atoms_Å": 0.2, "nearest_neighbours_Å": {"W": [2.04, 2.1, 2.1, 2.35]}, "bader_charge_e": -1.32, "largest_move_of_a_film_atom_Å": 0.27, "it_and_its_neighbours_Å": "N 0.00 0.00 0.20; W 1.66 -1.17 0.02; W 1.30 1.62 -0.07; W -1.10 -1.77 -0.07; W 0.12 -0.08 -2.15"}}, {"site_under_the_outermost_atoms_Å": 2.2, "the_guest_lies": "beside or over the vacancy, rather than in it", "formation_energy_eV": {"rev-vdW-DF2": 2.51, "RPBE": 3.01, "BEEF-vdW": 2.91, "r²SCAN+rVV10": 2.93, "range": "0.50 eV, 18% of their mean size", "signs": "agree"}, "energy_over_that_at_4.4_Å_eV": {"rev-vdW-DF2": -0.31, "RPBE": -0.3, "BEEF-vdW": -0.31, "r²SCAN+rVV10": -0.38, "range": "0.08 eV, 25% of their mean size", "signs": "agree"}, "in_rev-vdW-DF2": {"move_off_the_site_Å": 1.45, "height_over_the_clean_face's_outermost_atoms_Å": -1.18, "nearest_neighbours_Å": {"W": [2.06, 2.08, 2.08, 2.14, 2.14]}, "bader_charge_e": -1.39, "largest_move_of_a_film_atom_Å": 0.39, "it_and_its_neighbours_Å": "N 0.00 0.00 -1.18; W -0.85 -1.20 0.27; W 1.83 -0.06 -0.19; W -0.66 1.71 -0.19; W -1.90 -0.04 -2.17; W 0.59 -1.80 -2.17"}}, {"site_under_the_outermost_atoms_Å": 4.4, "the_guest_lies": "beside or over the vacancy, rather than in it", "formation_energy_eV": {"rev-vdW-DF2": 2.82, "RPBE": 3.31, "BEEF-vdW": 3.22, "r²SCAN+rVV10": 3.31, "range": "0.49 eV, 15% of their mean size", "signs": "agree"}, "in_rev-vdW-DF2": {"move_off_the_site_Å": 1.35, "height_over_the_clean_face's_outermost_atoms_Å": -4.45, "nearest_neighbours_Å": {"W": [2.07, 2.13, 2.13, 2.14, 2.16]}, "bader_charge_e": -1.38, "largest_move_of_a_film_atom_Å": 0.25, "it_and_its_neighbours_Å": "N 0.00 0.00 -4.45; W 1.69 -1.19 -4.46; W -1.07 -1.84 -4.44; W 1.37 1.62 -4.44; W 0.17 -0.12 -6.58; W 0.16 -0.11 -2.29"}}], "doubts": ["Some of these results are doubtful; see the notes after them."], "notes_on_the_results": {"doubts": ["The state at 0.0 Å isn't the lowest that was found. A structure with the guest over 2.4 Å from the site lies 0.60 eV lower, in rev-vdW-DF2 on the structures' mesh, and such structures weren't sought for themselves."]}, "run_times": ["rev-vdW-DF2 single points on a crystal at several volumes in VASP (1 atoms): 403 s on 16 vCPUs (AMD EPYC).", "RPBE single points on a crystal at several volumes in VASP (1 atoms): 21 s on 16 vCPUs (AMD EPYC).", "BEEF-vdW single points on a crystal at several volumes in VASP (1 atoms): 228 s on 16 vCPUs (Intel Xeon).", "r²SCAN+rVV10 single points on a crystal at several volumes in VASP (1 atoms): 94 s on 16 vCPUs (AMD EPYC).", "a search with the learned potential PET-MAD, 4 runs (48 atoms): 28 to 48 s each on 16 vCPUs (AMD EPYC, Intel Xeon).", "rev-vdW-DF2 relaxation of a slab in VASP, with the learned potential PET-MAD choosing the steps, 8 runs (48 atoms): 642 to 1,216 s each on 16 vCPUs (AMD EPYC, Intel Xeon).", "rev-vdW-DF2 single point on a slab in VASP, with Bader's charges by critic2, 5 runs (48 atoms): 585 to 1,262 s each on 16 vCPUs (AMD EPYC).", "RPBE, BEEF-vdW and r²SCAN+rVV10 single points on a slab in VASP, 4 runs (48 atoms): 2,260 to 5,402 s each on 16 vCPUs (AMD EPYC, Intel Xeon).", "rev-vdW-DF2 test for spin in VASP, 4 runs (48 atoms): 1,055 to 8,022 s each on 16 vCPUs (AMD EPYC, Intel Xeon).", "rev-vdW-DF2 relaxation of a molecule, and its single points in four functionals, in VASP, 2 runs (2 to 4 atoms): 132 to 197 s each on 16 vCPUs (AMD EPYC, Intel Xeon)."]}